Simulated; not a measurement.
{"formula": "Ba2NiWO6", "space_group": "Fm-3m", "property": "refractive index and optical absorption", "method": {"name": "r²SCAN+U by independent particles, moved to HSE06's gap, without excitons, local fields, phonons or spin–orbit coupling", "program": "dft", "known_error": "We have no test on magnets, and in our tests on 54 other crystals with direct gaps over 1.2 eV, it missed the refractive index measured below the gap by 3% on average."}, "notes": ["In a magnet one shift for all transitions is crude, and those within an ion's own shell, which colour many such crystals, are missing. If p, d or f levels of W form a band edge, spin–orbit coupling mixes them, which can brighten a weak or forbidden transition, though not one that parity forbids.", "Spin–orbit coupling, which is left out, narrows the band gap by an estimated 0.08 eV, and may move the onsets by as much.", "The onsets share the error of HSE06's gap. In our tests on 44 magnetic insulators of 3d metals, HSE06 missed the measured gap, mostly an edge of absorption, by 0.7 eV on average, and was usually too wide.", "The remaining notes are on the crystal's structure and ground state.", "In our tests on oxides of divalent Mn or Ni, the gap in r²SCAN with a U was mostly too narrow, by up to 1.8 eV.", "r²SCAN+U can choose the wrong magnetic order, or give one to a crystal that really has none."], "structure": {"cell": {"a": 8.087}, "sites": [["Ba", "8c", 0.25, 0.25, 0.25], ["Ni", "4a", 0, 0, 0], ["W", "4b", 0.5, 0.5, 0.5], ["O", "24e", 0.2615, 0, 0]], "relaxed_in": "r²SCAN+U (U = 2.4 eV on Ni and 3 eV on W)", "starting_structure": "a measured one from the Crystallography Open Database"}, "values": {"refractive_index_at_long_wavelengths": 2.16, "electronic_permittivity": 4.67, "refractive_index_at_589_nm": 2.22, "abbe_number": 26, "onset_of_direct_absorption_at_1_per_μm_eV": 4.77, "onset_above_band_gap_eV": 0.23, "onset_of_direct_absorption_at_10_per_μm_eV": 4.96, "direct_absorption_at_589_nm_per_μm": 0, "efficiency_of_an_ideal_solar_cell_0.5_μm_thick_by_direct_absorption_percent": 0.0}, "ground_state": {"method": "r²SCAN+U", "program": "dft", "energy_above_hull_meV_per_atom": 0, "magnetic_order": "antiferromagnetic"}, "notes_on_the_results": {"notes": ["Every transition is moved up by 0.95 eV, which makes the least direct gap 4.64 eV, as in HSE06. The band gap in HSE06 is 4.54 eV, and without phonons nothing is absorbed between the two.", "The transition across r²SCAN+U's least direct gap is forbidden or nearly so: its Kane energy 2|p|²/m is under 0.01 eV. The first transition at that point whose mean Kane energy is 1 eV or more lies 0.55 eV higher.", "The polarisations' onsets lie close together: their spread, from where one reaches 1 per μm to where all do, is 0.01 eV.", "Up to 12 eV, the mean ε₂, smoothed, has peaks of 10 at 6.0 eV and 4.9 at 10.4 eV."]}, "run_times": {"this_property": ["HSE06 single point with band energies (20 atoms, 25 k-points, bands at 2 k-points, spin-polarised): 76 s on 16 vCPUs (AMD EPYC).", "r²SCAN+U single point with independent-particle optics, 2 runs (20 atoms, 256 k-points, spin-polarised): 26 s (1 k-point for the optics, 74 empty bands) and 7.9 min (98 empty bands) on 16 vCPUs (AMD EPYC).", "Together these used 2.6 vCPU-hours."]}}